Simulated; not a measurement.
{"series": "Pt(CH3)(Cp)* → Pt(Cp)* + CH3* (Cp is cyclopentadienyl, C5H5), on the clean faces of conductors", "what_changes": "the face", "about": "These values are gathered from the members' own records, and the series may have further members that aren't given here. A pair of members is compared in the methods that have both. The methods disagree on it if two put it in opposite orders, each by more than any stated margin, and it's otherwise too close to tell if one is within that margin. Signs are counted likewise. A percentage is null where the mean size is within the margin. Agreement between methods doesn't show that they're right.", "quantities": [{"quantity": "the reaction's energy, in eV", "methods_and_checks": ["Plane-wave PAW DFT. rev-vdW-DF2 made the structures and vibrations, from starts that learned potentials proposed, and r²SCAN+rVV10, optB88-vdW and RPBE are single points on those structures. optB88-vdW is close kin to rev-vdW-DF2, so their agreement shows little, and RPBE has no dispersion, so it binds large fragments too weakly. A star marks what is adsorbed. Each fragment is alone in its cell on a clean face, where a film that grows is crowded and rough. Energies are electronic, with no zero-point energy unless they say so. Against 9 binding energies of H, O and small molecules on Ru, Rh and Ir, derived from measurements, the mean absolute error was 0.33 eV (29% of the mean size) in rev-vdW-DF2, 0.49 (43%) in r²SCAN+rVV10, 0.33 (29%) in optB88-vdW and 0.29 (25%) in RPBE. In rev-vdW-DF2, all of them were too strong. RPBE's error is mostly that of NH₃ and two alkanes, which it binds too weakly or not at all. In rev-vdW-DF2, 7 differences between them of over 0.2 eV (0.61 on average) were 25% off, and 100% had the right sign. So rev-vdW-DF2 missed our pass mark (0.2 eV and 25%, with differences under 50% off and 85% right in sign). Trends between faces are barely tested. No measured case had a halogen, a precursor or a large ligand, or was on Mo or a compound. In all 26 whole reactions that were checked against tabulated enthalpies (of metal halides, carbonyls and RuO₄), all four methods put the way from the gaseous precursor to the film too far uphill, by a mean 1.6 to 1.9 eV a molecule (47% to 57% of the mean size). Their spread doesn't show this error, and how it's shared among the steps is unknown."], "members": [{"member": "Pt(111)", "note": "Pt(CH3)(Cp)* has a ring that lies on the slab, and holds its Pt by only one carbon, so it's well on the way to splitting.", "rev-vdW-DF2": 0.0, "r²SCAN+rVV10": 0.13, "optB88-vdW": -0.09, "RPBE": -0.65}, {"member": "PtSi(011)", "note": "Pt(CH3)(Cp)* moves an atom of the slab by 0.9 Å, so it doesn't simply lie on the face as that was cut.", "rev-vdW-DF2": -1.23, "r²SCAN+rVV10": -1.39, "optB88-vdW": -1.16, "RPBE": -1.39}], "agreement": {"margin": 0.05, "all methods but RPBE": {"on_each_member's_sign": {"agree": 1, "disagree": 1}, "on_each_pair's_order": {"agree": 1, "disagree": 0}}, "all methods": {"on_each_member's_sign": {"agree": 1, "disagree": 1}, "on_each_pair's_order": {"agree": 1, "disagree": 0}}, "r²SCAN+rVV10 against rev-vdW-DF2": {"on_each_member's_sign": {"agree": 1, "disagree": 0, "too_close_to_tell": 1}, "on_each_pair's_order": {"agree": 1, "disagree": 0}, "mean_difference": -0.015, "mean_absolute_difference_as_percent_of_the_mean_size": 23.6, "mean_absolute_difference_in_changes_between_members_as_percent_of_their_mean_size": 23.6}, "optB88-vdW against rev-vdW-DF2": {"on_each_member's_sign": {"agree": 1, "disagree": 0, "too_close_to_tell": 1}, "on_each_pair's_order": {"agree": 1, "disagree": 0}, "mean_difference": -0.01, "mean_absolute_difference_as_percent_of_the_mean_size": 13.0, "mean_absolute_difference_in_changes_between_members_as_percent_of_their_mean_size": 13.0}, "RPBE against rev-vdW-DF2": {"on_each_member's_sign": {"agree": 1, "disagree": 0, "too_close_to_tell": 1}, "on_each_pair's_order": {"agree": 1, "disagree": 0}, "mean_difference": -0.405, "mean_absolute_difference_as_percent_of_the_mean_size": 65.9, "mean_absolute_difference_in_changes_between_members_as_percent_of_their_mean_size": 39.8}}}, {"quantity": "the barrier, as the rise from the reactants to the highest of them, the top and the products, in eV", "methods_and_checks": ["Plane-wave PAW DFT. rev-vdW-DF2 made the structures and vibrations, from starts that learned potentials proposed, and r²SCAN+rVV10, optB88-vdW and RPBE are single points on those structures. optB88-vdW is close kin to rev-vdW-DF2, so their agreement shows little, and RPBE has no dispersion, so it binds large fragments too weakly. A star marks what is adsorbed. Each fragment is alone in its cell on a clean face, where a film that grows is crowded and rough. Energies are electronic, with no zero-point energy unless they say so. Against 15 barriers of small molecules on Ru, Rh, Ir and NiAl, derived from measurements (three are those of functionals that match molecular beams, one of them RPBE), the mean absolute error was 0.41 eV (46% of the mean size) in rev-vdW-DF2, 0.50 (55%) in r²SCAN+rVV10, 0.35 (39%) in optB88-vdW and 0.16 (18%) in RPBE. On average rev-vdW-DF2 put the 7 from the gas 0.56 eV (77%) too low, the 5 splittings on the surface 0.29 eV (31%) too low and the 3 recombinations 0.28 eV (22%) too high. In rev-vdW-DF2, 29 differences between them of over 0.2 eV (0.87 on average) were 58% off, and 86% had the right sign. So rev-vdW-DF2 missed our pass mark (0.2 eV and 25%, with differences under 50% off and 85% right in sign). RPBE met it. Trends between faces are barely tested. No measured case had a halogen, a precursor or a large ligand, or was on Mo or a silicide. In all 26 whole reactions that were checked against tabulated enthalpies (of metal halides, carbonyls and RuO₄), all four methods put the way from the gaseous precursor to the film too far uphill, by a mean 1.6 to 1.9 eV a molecule (47% to 57% of the mean size). Their spread doesn't show this error, and how it's shared among the steps is unknown."], "members": [{"member": "Pt(111)", "note": "Pt(CH3)(Cp)* has a ring that lies on the slab, and holds its Pt by only one carbon, so it's well on the way to splitting.", "rev-vdW-DF2": 0.59, "r²SCAN+rVV10": 0.59, "optB88-vdW": 0.64, "RPBE": 0.78}, {"member": "PtSi(011)", "note": "The saddle's mode hardly changes the reacting Pt–C distance, so it's mainly another motion, such as a turn, a slide or an approach to the slab. Pt(CH3)(Cp)* moves an atom of the slab by 0.9 Å, so it doesn't simply lie on the face as that was cut.", "rev-vdW-DF2": 0.34, "r²SCAN+rVV10": 0.39, "optB88-vdW": 0.39, "RPBE": 0.18}], "agreement": {"margin": 0.05, "all methods but RPBE": {"on_each_member's_sign": {"agree": 2, "disagree": 0}, "on_each_pair's_order": {"agree": 1, "disagree": 0}}, "all methods": {"on_each_member's_sign": {"agree": 2, "disagree": 0}, "on_each_pair's_order": {"agree": 1, "disagree": 0}}, "r²SCAN+rVV10 against rev-vdW-DF2": {"on_each_member's_sign": {"agree": 2, "disagree": 0}, "on_each_pair's_order": {"agree": 1, "disagree": 0}, "mean_difference": 0.025, "mean_absolute_difference_as_percent_of_the_mean_size": 5.4, "mean_absolute_difference_in_changes_between_members_as_percent_of_their_mean_size": 20.0}, "optB88-vdW against rev-vdW-DF2": {"on_each_member's_sign": {"agree": 2, "disagree": 0}, "on_each_pair's_order": {"agree": 1, "disagree": 0}, "mean_difference": 0.05, "mean_absolute_difference_as_percent_of_the_mean_size": 10.8, "mean_absolute_difference_in_changes_between_members_as_percent_of_their_mean_size": 0.0}, "RPBE against rev-vdW-DF2": {"on_each_member's_sign": {"agree": 2, "disagree": 0}, "on_each_pair's_order": {"agree": 1, "disagree": 0}, "mean_difference": 0.015, "mean_absolute_difference_as_percent_of_the_mean_size": 37.6, "mean_absolute_difference_in_changes_between_members_as_percent_of_their_mean_size": 140.0}}}]}